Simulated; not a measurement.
{"formula": "TlDyP2Se6", "space_group": "P2_1", "property": "effective masses", "method": {"name": "r²SCAN+rVV10 without spin–orbit coupling or phonons, as the bare bands' conductivity masses, averaged over each edge's carriers at 300 K", "program": "Our DFT code and BoltzTraP2 26.3.1", "known_error": "We have no test with 4f electrons in the core, and in our tests against HSE06 with spin–orbit coupling, r²SCAN's mean masses were 8% off for the electrons of 12 semiconductors and 13% off for the holes of nine, which were mostly too light."}, "notes": ["A carrier's mass is the harmonic mean over directions.", "The distance to the next band is the least at one k-point, among the states within 0.1 eV of the edge.", "Spin–orbit coupling on its heavy atoms can change the masses markedly.", "Real 4f levels, which are left out, can lie within the gap, and then take the place of a band edge.", "Coordinates of k are in the reciprocal axes of the conventional cell.", "The remaining notes are on the crystal's structure and ground state.", "Dy is calculated as trivalent, with its 4f electrons held in the core, so their moment and levels are left out. Its PAW file is pslibrary's, regenerated with an added f projector that was set by agreement with VASP.", "The gap in r²SCAN+rVV10 is typically 20 to 30% too narrow, by our tests.", "The ground state's values with spin–orbit coupling are our DFT code's without it, plus the changes that VASP finds in r²SCAN, since our DFT code can't add it with our PAW files that hold 4f electrons in the core."], "values": {"electron_mass_mₑ": 1.4, "electron_masses_by_direction_mₑ": {"at 18° from a": 0.99, "along b": 1.5, "at 18° from the normal to the ab plane": 2.3}, "electron_density_of_states_mass_mₑ": 1.5, "effective_density_of_conduction_states_at_300_K_per_cm3": 4.6e+19, "conduction_bottom_at": "Γ", "distance_to_the_next_conduction_band_eV": 0.33, "hole_mass_mₑ": 1.1, "hole_masses_by_direction_mₑ": {"along a": 0.61, "along b": 1.4, "along c": 2.3}, "hole_density_of_states_mass_mₑ": 1.2, "effective_density_of_valence_states_at_300_K_per_cm3": 3.2e+19, "valence_top_at": "zone-boundary point k = (0.5, 0, −0.5)", "distance_to_the_next_valence_band_eV": 0.09}, "structure": {"cell": {"a": 6.751, "b": 7.52, "c": 10.17, "beta": 90.84}, "sites": [["Tl", "2a", 0.1813, 0, 0.4913], ["Dy", "2a", 0.2858, 0.7771, 0.9981], ["P", "2a", 0.1864, 0.2862, 0.8228], ["P", "2a", 0.3131, 0.5065, 0.7017], ["Se", "2a", 0.0924, 0.691, 0.2596], ["Se", "2a", 0.1001, 0.7187, 0.7303], ["Se", "2a", 0.1275, 0.412, 0.0161], ["Se", "2a", 0.3525, 0.411, 0.5063], ["Se", "2a", 0.4253, 0.0852, 0.8287], ["Se", "2a", 0.4266, 0.0871, 0.1737]], "relaxed_in": "r²SCAN+rVV10", "starting_structure": "a calculated one from the Materials Project"}, "ground_state": {"method": "r²SCAN+rVV10", "program": "our DFT code", "energy_above_hull_meV_per_atom": 0, "magnetic_order_without_4f_moments": "none"}, "run_times": {"this_property": ["Our DFT code, r²SCAN+rVV10 single point with band energies, 5 runs (20 atoms, 24 k-points): from 22 s (bands at 33 k-points) to 1.7 min (bands at 320 k-points) on 16 vCPUs (AMD EPYC), summing to 6.3 min.", "BoltzTraP2, band interpolation and Boltzmann transport (20 atoms, 4 bands, 489 irreducible k-points): 4 s on 4 vCPUs (AMD EPYC).", "Together these used 1.7 vCPU-hours."]}}